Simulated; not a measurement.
{"formula": "Sr2MgZn4Sn3", "space_group": "P-4m2", "property": "orbital make-up of the electronic states", "method": {"name": "r²SCAN, with Löwdin's projections of the states", "program": "our DFT code", "known_error": "In our tests on 61 crystals, our DFT code and VASP agreed within 0.05 eV on a centre and 1 point on a share nine times in ten, but another choice of orbitals often changes a share by 10 to 60% of itself, and typically moves a centre by 0.1 eV, or by 0.3 for an early metal's d and 0.7 for a metal's p."}, "notes": ["Our DFT code projects the states on free atoms' orbitals, made orthogonal by Löwdin's method, and our own script averages over energy, so counts and shares are approximate.", "A shell's centre is the mean energy of the middle 80% of its filled states, over all its element's atoms, and its marks are the means around their 10% and 90% points. Its count includes its share of the bonds, so a formally empty shell has one too.", "In our tests against measurement (in arXiv:1505.05245 and arXiv:2007.11150), r²SCAN put the d states of Zn and Cd 1.6 to 3.2 eV too high.", "Energies are from the Fermi level, and states are counted down to −17 eV. A shell may have gaps between its marks, so its centre is a mean and needn't be a level. Weight in a distant band can pull a mark far out, and the centre too.", "Densities of states are of both spins, and are converged to about 5%, except beside narrow peaks and in dips. Those at the Fermi level are averaged over about 0.1 eV, so beside a steep edge they take in its tail.", "The rest of the states lies in shells that aren't named, such as most elements' outer s, or in no orbital, as between the atoms. Most metals' empty p shells aren't projected on, so their neighbours' counts and shares take in part of that weight.", "The empty d shell of Sr is projected on for the shares, and not for the counts.", "The d shell of Sr is wide enough to take in part of the neighbours' states, so its weight at the Fermi level can be too high.", "These states are calculated without spin–orbit coupling, which would split Sn 5p."], "values": {"filled_shells": {"Zn 3d": {"electrons_per_atom": 10.0, "centre_eV": -7.68, "lower_mark_eV": -7.9, "upper_mark_eV": -7.5}, "Sn 5s": {"electrons_per_atom": 1.7, "centre_eV": -7.74, "lower_mark_eV": -9.4, "upper_mark_eV": -3.6}, "Sn 5p": {"electrons_per_atom": 4.1, "centre_eV": -2.66, "lower_mark_eV": -5.7, "upper_mark_eV": -0.8}}, "states_at_the_fermi_level_per_eV_per_atom": 0.29, "mean_states_per_eV_per_atom_in_ranges_from_the_fermi_level": {"−1.5 to 0 eV": 0.36, "−0.3 to 0 eV": 0.28, "0 to 0.3 eV": 0.22, "0 to 1.5 eV": 0.29}, "shares_at_the_fermi_level_percent": {"Sn 5p": 38, "Sr 4d": 26, "Sn 5s": 3, "Zn 3d": 1, "the rest": 32}, "states_at_the_fermi_level_per_eV_per_atom_of_its_element": {"Sr 4d": 0.38, "Zn 3d": 0.009, "Sn 5s": 0.025, "Sn 5p": 0.36}}, "structure": {"cell": {"a": 4.515, "c": 11.637}, "sites": [["Sr", "2g", 0, 0.5, 0.2596], ["Mg", "1a", 0, 0, 0], ["Zn", "1c", 0.5, 0.5, 0.5], ["Zn", "1d", 0, 0, 0.5], ["Zn", "2g", 0, 0.5, 0.8605], ["Sn", "1b", 0.5, 0.5, 0], ["Sn", "2g", 0, 0.5, 0.6331]], "relaxed_in": "r²SCAN", "starting_structure": "a calculated one from the Alexandria database"}, "ground_state": {"method": "r²SCAN", "program": "our DFT code", "energy_above_hull_meV_per_atom": 42, "magnetic_order": "none"}, "notes_on_the_results": {"notes": ["Within 1.5 eV of the Fermi level the density of states, per eV and atom and averaged over about 0.1 eV, is highest (0.49) at +1.25 eV. Within 1.5 eV of the Fermi level it is lowest (0.16) at +0.45 eV."]}, "run_times": {"this_property": ["Our DFT code, r²SCAN single point with density of states, 2 runs (10 atoms, 192 k-points, 1,350-point k-mesh for the density of states): 28 to 33 s each on 16 vCPUs (AMD EPYC).", "Of these, the runs added for the analysis of the shells (methods run: r²SCAN) used 8.8 vCPU-minutes.", "Of these, the runs added for the analysis of the Fermi level (methods run: r²SCAN) used 7.5 vCPU-minutes.", "A calculation may also rest on runs that weren't added for it."]}}